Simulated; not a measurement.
{"film": "amorphous TiSi₂O₆", "guest": "Ba", "method": "Plane-wave PAW DFT in our DFT code, at Γ, in fixed periodic cells with one added atom of the guest. Many starts were proposed by a learned potential, and r²SCAN found every structure here, with a cutoff of 330 eV, coarse grids and a held total spin. Energies are single points at those structures, with a free spin and the program's search for lower electronic states, in r²SCAN, r²SCAN+rVV10 and PBEsol at 570 eV, and in HSE06 and DD-PBE0 at 510 eV. (The cutoffs are smooth, and the program's warnings quote their upper ends, 10% higher.) Another method may prefer another site, spin or path than r²SCAN's. DD-PBE0 is PBE0 with 1/ε∞ of exact exchange, here 0.37. A full shell with a wide gap was tested for a magnetic state only in r²SCAN. There is no spin–orbit coupling, and no thermal or zero-point term. A cell's highest filled and lowest empty Kohn–Sham levels are given where they lie at the guest, shifted for its images, which can put them outside the gap.", "cells": "The film is modelled by 5 periodic cells, with no surface, which were chosen from 8 for a low energy and a wide gap. They were quenched from the melt, with springs to keep hot anions from pairing: 3 by the learned potential NEP89, under 1 GPa, at a median of about 10 K/ps and 2 by the learned potential PET-MAD-S 1.6 at a median of about 300 K/ps. The learned potential PET-MAD-S 1.6 then annealed each briefly and kept whichever of 210 or more local disturbances lowered it, and r²SCAN+rVV10 relaxed it to zero stress. This record uses 2 of them.", "check_against_measurements": "We found no measured energy of solution or charge level to check these against. Ten ions' bonds in silica, two silicate glasses and As₂Se₃ were a mean of 3.7% from those in X-ray absorption, and mostly too long, which missed our mark of 3%. The measured ions have compensating charges nearby, which these lack, and six are in a glass of another composition.", "known_errors": "Cells scatter by a median 0.14 eV, and in 10 trials another seed's first search moved the stablest energy by a mean of 0.15 eV (each about 6% of a typical one), and at worst by 0.65 eV. In cells four times as large, 9 energies at charge +1 moved by a mean of 0.02 eV (about 1%), 16 at +2 by 0.10 eV (2%), and 10 at higher charges by 0.25 eV (5%), and at worst by 0.53 eV. About a tenth of charged sites have a potential that is centred away from the guest, and can be further off. VASP's r²SCAN, at the same structures, differed from 21 energies of solution by a mean of 0.04 eV (1.5%). A search twice as hard found a site over 0.1 eV lower for 16 of 81 charges, and ended that much higher for 3. Real films have rarer and deeper sites, and other defects, than a few small cells do, and their density may differ.", "film_alone": {"atoms_in_a_cell": {"O": 72, "Si": 24, "Ti": 12}, "density_g_per_cm3": 2.47, "r²SCAN_permittivity_at_Γ_as_a_median_of_three_cells": {"static": 5.7, "optical": 2.7}, "gap_at_Γ_eV": {"r²SCAN": 3.78, "r²SCAN+rVV10": 3.78, "PBEsol": 3.38, "HSE06": 5.08, "DD-PBE0": 7.1}}, "definitions": "An energy of solution is that of moving one atom from its own crystal (bcc Ba, relaxed in each semilocal method on a dense mesh), or from the vacuum, to the lowest site found in a cell. Any electrons go to or from the middle of that method's gap. A real contact sets another Fermi level, and each eV higher adds the charge × 1 eV, so a negative energy needn't mean that the metal dissolves. A charge is the whole cell's, and needn't be the guest's oxidation state. Its images are corrected by Kumagai and Oba's scheme. Charges from 0 to +2 were tried. A learned potential relaxed over 100 starts in a cell, in its voids and its bonds, and at each charge r²SCAN relaxed the lowest few and some others. In cell 1 r²SCAN also started from low sites found there for Ca. In cell 2 r²SCAN also started from low sites found there for Sr and Ca. The guest replaces no atom, so a slow reaction with the film could end lower. A charge has values only if r²SCAN leaves no loose electron, hole or spin in the film in at least half of the cells, though the film's own bonds may take up or give a pair of electrons. A level under 0 or over the gap lies in a band. Two of the film's atoms count as bonded up to 0.33 Å over their covalent radii's sum, unless both are Si, Ge, B or P and they share two or more N, O or C neighbours. A bond is listed as broken or made only if their distance also changes by over 0.5 Å, and a metal's contacts with metals, Si or Ge aren't listed.", "stablest_charge_at_mid-gap": {"r²SCAN": "+2", "r²SCAN+rVV10": "+2", "PBEsol": "+2", "HSE06": "+2", "DD-PBE0": "+2"}, "its_mean_energy_of_solution_eV": {"from_its_crystal": {"r²SCAN": -5.9, "r²SCAN+rVV10": -6.12, "PBEsol": -5.29}, "from_the_free_atom": {"r²SCAN": -7.91, "r²SCAN+rVV10": -8.32, "PBEsol": -7.4, "HSE06": -7.61, "DD-PBE0": -8.06}}, "references'_moments_μB": {"an_atom_of_its_crystal": {"r²SCAN": 0.0, "r²SCAN+rVV10": 0.1, "PBEsol": 0.0}}, "methods_agree_on": {"the_sign_from_its_crystal": true, "the_sign_from_the_free_atom": true}, "by_charge": {"+2": {"mean_from_its_crystal_eV": {"r²SCAN": -5.9, "r²SCAN+rVV10": -6.12, "PBEsol": -5.29}, "mean_from_the_free_atom_eV": {"r²SCAN": -7.91, "r²SCAN+rVV10": -8.32, "PBEsol": -7.4, "HSE06": -7.61, "DD-PBE0": -8.06}, "r²SCAN_lowest_sites": {"cell 1": {"from_its_crystal_eV": -5.6, "charge_correction_in_that_eV": 1.28, "film's_bonds_changed": {"broken": {"Si–O": 1, "Ti–O": 1}, "made": {"Ti–O": 1}}, "neighbours_Å": "O 2.68, O 2.69, O 2.77, O 2.78, O 2.84, O 3.13, O 3.23, O 3.30, O 3.31", "guest's_Bader_charge_e": 1.72, "cell's_moment_μB": 0, "atoms_within_3.6_Å_of_the_guest_xyz": "O -1.36 2.13 -0.89; O 0.75 1.94 1.70; O -1.18 -2.50 0.08; O 0.90 1.70 -2.00; O 2.03 -0.57 -1.90; O -2.28 -1.10 -1.83; O -0.71 0.42 3.12; Si -2.63 -1.88 -0.46; O 2.98 0.89 1.12; O -3.13 -0.85 0.68; Si -0.60 1.97 2.63; Si -0.33 2.78 -1.93; O -1.84 2.31 1.70; Si 1.76 0.69 -2.92"}, "cell 2": {"from_its_crystal_eV": -6.2, "charge_correction_in_that_eV": 1.15, "film's_bonds_changed": {"broken": {"Ti–O": 2}, "made": {"Ti–O": 4}}, "neighbours_Å": "O 2.59, O 2.73, O 2.86, O 3.06, O 3.09, O 3.09, O 3.10, O 3.15, O 3.35", "guest's_Bader_charge_e": 1.74, "cell's_moment_μB": 0, "atoms_within_3.6_Å_of_the_guest_xyz": "O -0.25 1.64 -1.99; O -0.38 -2.03 -1.78; O 2.77 -0.66 0.23; O -2.52 0.27 -1.72; O -2.39 -0.92 1.73; O 2.14 1.51 1.64; O -0.71 2.84 1.00; O -0.09 -1.11 2.95; O -1.40 1.11 2.84; Si -1.58 -0.46 3.08"}}}}, "charges_with_no_value": {"0": "In r²SCAN an electron lies in the film, away from the guest, in most or all of the cells.", "+1": "In r²SCAN an electron lies in the film, away from the guest, in most or all of the cells."}, "doubts": ["Some of these results are doubtful; see the notes after them."], "notes_on_the_results": {"doubts": ["At charge +2 in cell 1, the film ends 0.06 eV lower in r²SCAN once the guest is taken out again, and that gain isn't counted."]}, "run_times": ["the guest's starting places, by geometry alone, 2 runs: 9 to 14 s each on 4 vCPUs (AMD EPYC 9755).", "relaxations with a learned potential, and not DFT, 12 runs (109 atoms): 6 to 30 s each on one shared H100.", "relaxations at each charge, in r²SCAN at the searches' cutoff, in our DFT code, 2 runs (109 atoms): 36 to 54 s each on one H100.", "relaxations at each charge, in r²SCAN at the searches' cutoff, in our DFT code, 2 runs (109 atoms): 89 to 103 s each on 4 vCPUs (AMD EPYC 9755).", "single points in r²SCAN, then r²SCAN+rVV10, then PBEsol, with the search for lower states, in our DFT code, 4 runs (108 to 109 atoms): 96 to 385 s each on 8 vCPUs (AMD EPYC, AMD EPYC 9755).", "single points in HSE06, then DD-PBE0, with the search for lower states, in our DFT code, 2 runs (108 atoms): 19 to 23 s each on one H200.", "relaxations of the film with the guest taken out, in r²SCAN at the searches' cutoff, in our DFT code, 2 runs (108 atoms): 93 to 114 s each on 4 vCPUs (AMD EPYC 9755).", "single points in r²SCAN, with the search for lower states, in our DFT code, 2 runs (108 atoms): 118 to 130 s each on 8 vCPUs (AMD EPYC 9755).", "single points in HSE06, then DD-PBE0, with the search for lower states, in our DFT code, 2 runs (109 atoms): 19 to 25 s each on one H100.", "the free atom in r²SCAN, in our DFT code (1 atoms): 441 s on 8 vCPUs (AMD EPYC).", "the free atom in r²SCAN+rVV10, in our DFT code (1 atoms): 303 s on 8 vCPUs (AMD EPYC).", "the free atom in PBEsol, in our DFT code (1 atoms): 15 s on 8 vCPUs (AMD EPYC).", "the free atom in HSE06, in our DFT code (1 atoms): 33 s on 8 vCPUs (AMD EPYC).", "the free atom in DD-PBE0, in our DFT code (1 atoms): 94 s on 8 vCPUs (AMD EPYC 9755).", "the guest's own crystal, relaxed in r²SCAN, in our DFT code (1 atoms): 53 s on 8 vCPUs (AMD EPYC).", "the guest's own crystal, relaxed in r²SCAN+rVV10, in our DFT code (1 atoms): 241 s on 8 vCPUs (AMD EPYC).", "the guest's own crystal, relaxed in PBEsol, in our DFT code (1 atoms): 17 s on 8 vCPUs (AMD EPYC)."]}